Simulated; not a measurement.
{"formula": "AgIrCl6", "space_group": "C2", "property": "band gap", "method": {"name": "HSE06, without phonons or spin–orbit coupling", "program": "dft", "known_error": "In our one test on a magnet of a 4d or 5d metal HSE06's gap was about 2 eV wider than the measured one, and in 44 magnetic insulators of 3d metals it missed by 0.7 eV on average."}, "notes": ["Whether the gap is direct is judged in the zone of the magnetic cell, which is twice as large as the crystal's primitive cell and folds its bands.", "HSE06 with spin–orbit coupling isn't set up here for magnets.", "Spin–orbit coupling, which is left out, may change this gap.", "An atomic sphere holds only a third to three quarters of a 4d or 5d ion's spin.", "The remaining notes are on the crystal's structure and ground state.", "The magnetic orders were compared without spin–orbit coupling, which is strong on Ir, and can change which is lowest.", "r²SCAN+rVV10 can choose the wrong magnetic order, or give one to a crystal that really has none."], "values": {"band_gap_eV": 0.91, "gap_type": "indirect, but nearly direct", "least_direct_gap_eV": 0.93, "band_gap_with_spin_orbit_eV": null, "sizes_of_the_largest_moments_within_atomic_spheres_μB": {"Ir": 0.59, "Ag": 0.37, "Cl": 0.13}}, "structure": {"cell": {"a": 6.274, "b": 10.861, "c": 5.925, "beta": 110.98}, "sites": [["Ag", "2a", 0, 0, 0], ["Ir", "2a", 0, 0.3326, 0], ["Cl", "4c", 0.2328, 0.1819, 0.2438], ["Cl", "4c", 0.2253, 0.3308, 0.7645], ["Cl", "4c", 0.229, 0.4848, 0.2421]], "relaxed_in": "r²SCAN+rVV10", "starting_structure": "a guess, made by putting other elements into another crystal's structure, and relaxing or resizing it with learned potentials"}, "ground_state": {"method": "r²SCAN+rVV10", "program": "dft", "energy_above_hull_meV_per_atom": 0, "band_gap_eV": 0.23, "band_gap_with_spin_orbit_eV": 0.0, "magnetic_order": "antiferromagnetic"}, "run_times": {"this_property": ["HSE06 single point with band energies, 4 runs (16 atoms, 24 k-points, spin-polarised): from 67 s (bands at 8 k-points) to 5.0 min (bands at 14 k-points) on 16 vCPUs, summing to 9.8 min.", "PBEsol+U single point, 7 runs (16 atoms, 12 k-points, spin-polarised): 9 to 21 s each on 4 vCPUs (Intel Xeon), summing to 1.8 min.", "PBEsol+U search for the lowest filling of the orbitals (16 atoms, 12 k-points, spin-polarised, light settings): 23 s on 4 vCPUs (Intel Xeon).", "Together these used 2.8 vCPU-hours."]}}